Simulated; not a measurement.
{"formula": "Sc3Cu", "space_group": "Immm", "property": "plasma frequency and Fermi velocity", "method": {"name": "r²SCAN", "program": "The DFT code and BoltzTraP2 26.3.1", "known_error": "In our tests on 28 metals, its plasma frequencies missed the measured ones by 13% in the median and were mostly too high, most of all in the magnets Fe and FeSn, at 1.7 and 2.6 times the measured."}, "notes": ["BoltzTraP2 interpolated the bands from 980 irreducible k-points. The sums over the Fermi surface are at 300 K, without spin–orbit coupling. The plasma frequency is Drude's, unscreened. All electrons are taken to have one mean free path λ, which isn't calculated. Correlations that make electrons heavier are left out."], "structure": {"cell": {"a": 3.375, "b": 4.824, "c": 10.222}, "sites": [["Sc", "2a", 0, 0, 0], ["Sc", "4j", 0.5, 0, 0.2923], ["Cu", "2c", 0.5, 0.5, 0]], "relaxed_in": "r²SCAN", "starting_structure": "a calculated one from the Alexandria database"}, "values": {"plasma_frequency_eV": 3.27, "rms_fermi_velocity_1e5_m_per_s": 3.13, "resistivity_times_mean_free_path_1e-16_ohm_m2": 15.3, "lowest_plasma_frequency_eV": 2.91, "highest_plasma_frequency_eV": 3.8, "resistivity_times_mean_free_path_along_best_axis_1e-16_ohm_m2": 12.5, "resistivity_times_mean_free_path_along_worst_axis_1e-16_ohm_m2": 17.2}, "ground_state": {"method": "r²SCAN", "program": "dft", "energy_above_hull_meV_per_atom": 72, "magnetic_order": "none"}, "notes_on_the_results": {"notes": ["The plasma frequency is 3.80 eV along a, 3.02 along c and 2.91 along b, with a root mean square of 3.27. On their own k-mesh, these sums have 0.87 states per eV and atom at the Fermi level.", "The resistivity times λ is 12.5 × 10⁻¹⁶ Ω m² along a, 17.2 along b and 17.2 along c, with a harmonic mean of 15.3.", "The remaining notes are on the crystal's structure and ground state.", "Another structure of this formula, one from Alexandria in space group Pnma, lies 52 meV per atom below the crystal."]}, "run_times": {"this_property": ["r²SCAN single point with band energies, 4 runs (4 atoms, 540 k-points): from 16 s (bands at 159 k-points) to 21 s (bands at 320 k-points) on 4 vCPUs (Intel Xeon), summing to 75 s.", "r²SCAN single point with band energies (4 atoms, 540 k-points, bands at 980 k-points): 12 s on 16 vCPUs (Intel Xeon).", "BoltzTraP2, band interpolation and Boltzmann transport, 3 runs (4 atoms, 4 bands): from 4 s (159 irreducible k-points) to 8 s (980 irreducible k-points) on 4 vCPUs (AMD EPYC), summing to 16 s.", "Together these used 9.3 vCPU-minutes."]}}